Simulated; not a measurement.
{"formula": "ZnBr2", "space_group": "I4_1/acd", "property": "point defect", "of": {"defect": "Nd on Zn's site"}, "method": {"name": "HSE06 supercell at one k-point, with the atoms held where r²SCAN+rVV10 left them after a search in PBEsol, and corrected for its size, with the 4f electrons of Nd held in the core, as many as Nd³⁺ has", "program": "VASP 6.6.1, with our DFT code for the band gap and the permittivities, and pydefect 0.10.1 for the correction", "known_error": "This sort of defect wasn't checked systematically, but donors' levels deeper than 0.1 eV were 0.3 eV from measured ones on average, and anion vacancies' 0.5 eV; any level at which the 4f shell of Nd gains or loses an electron is missing, and so is any charge that needs one."}, "notes": ["Charges from +1 to −1 were calculated, in a supercell of 48 atoms whose images lie 11.2 Å apart. There, at one mean-value k-point, away from Γ, VASP relaxed twelve defect structures with PBEsol, and then, with r²SCAN+rVV10, the best at each charge that the defect held. A relaxation stops, often at its first step in the second functional, once it is predicted to gain under 4 meV more in the first or 8 meV in the second, and that gain is counted. One that runs out of steps may have up to 50 meV left. The size correction (after Kumagai and Oba) uses a static permittivity of 4.9 to 5.4 by axis.", "The 4f electrons of Nd are held in the core, so any band edge, level or trapping that they would bring is left out.", "This Nd has its usual valence at a charge of +1, so at −1 the last electrons may be trapped on the host's atoms beside it. Only the nearest neighbours are listed, so longer bonds may be left out.", "The remaining notes are on the crystal's structure and ground state.", "The gap of a halide in r²SCAN+rVV10 is typically 25 to 35% too narrow, by our tests."], "caution": "Some of these results are doubtful; see the notes after them.", "values": {"host_band_gap_eV": 4.51, "stable_charges": null, "transition_levels": [{"charges": "+1/-1", "above_valence_band_eV": null, "below_conduction_band_eV": null}]}, "structure": {"origin_choice": 2, "cell": {"a": 11.204, "c": 21.837}, "sites": [["Zn", "32g", 0.1159, 0.1244, 0.3128], ["Br", "16d", 0, 0.25, 0.0042], ["Br", "16e", 0.2429, 0, 0.25], ["Br", "32g", 0.0082, -0.0015, 0.8755]], "relaxed_in": "r²SCAN+rVV10", "starting_structure": "a measured one from the Crystallography Open Database"}, "ground_state": {"method": "r²SCAN+rVV10", "program": "our DFT code", "energy_above_hull_meV_per_atom": 0, "magnetic_order": "none"}, "notes_on_the_results": {"notes": ["VASP then ran HSE06 on four of the defect's structures and on the perfect cell, with the atoms held. Those are the states that were stable in r²SCAN or might become so, and the hybrid hasn't tested any other charge. The valence-band top is the perfect cell's highest level, moved by r²SCAN's step from its k-point to the true top, and the gap of 4.5 eV is HSE06's by our DFT code.", "As the Fermi level rises through the gap, the defect's charge seems to go from +1 to −1. (+1/−1) isn't settled: at a charge of 0, the study in r²SCAN, with self-interaction taken out, traps its electron, and the hybrid binds it less than that study does, and by under 0.6 eV if at all, on a structure from that study. Whatever that state's energy, the charges +1 and −1 cross 3.80 eV above the valence-band top and 0.71 eV below the conduction-band bottom, so the donor level is at least that deep. The charge of −1 may not be stable at all, since the state at a charge of 0 may lie lower.", "Counting from the valence-band top, the study from r²SCAN+rVV10's energies, in the same gap, has (+1/0) at 3.52 eV; (0/−1) unsettled at 3.93 eV. That study's energy at a charge of 0 isn't plain r²SCAN's, whose self-interaction tends to spread a carrier. The trapped electron's energy is taken from its orbital, as calculated in the same structure without that carrier.", "At a charge of +1, it has 6 Br at 2.77 to 3.35 Å, where Zn had 4 Br at 2.41 Å, and lies 1.4 Å off the site, and one Br atom has moved 0.8 Å towards the defect's site. At a charge of −1, it has 4 Br at 2.74 to 2.92 Å and 2 Zn at 3.09 to 3.18 Å, where Zn had 4 Br at 2.41 Å, and lies 0.3 Å off the site, and 2 Zn atoms have moved 0.7 to 0.8 Å towards the defect's site.", "With self-interaction taken out, the study in r²SCAN traps an electron 0.99 eV from the conduction-band bottom, at a charge of 0. Methods can differ by half an eV or more on such a carrier, even on one structure.", "These further numbers aren't settled. A state at a charge of 0 isn't counted, since a carrier is bound less than in r²SCAN with its self-interaction taken out. If it is counted, then by HSE06's own states, at +1, 0 and −1, the metastable (+1/0) lies 0.53 eV below the conduction-band bottom.", "HSE06 often makes so wide a gap too narrow, by a few tenths of an eV or, in the widest, by over 2 eV, so levels may lie further from one edge or both than is given, and one just inside the true gap may be missed.", "Another form of this crystal is 1 meV per atom lower, so this one may be unstable to a distortion that this supercell can't hold."]}, "run_times": {"this_property": ["Our DFT code, r²SCAN single point (48 atoms, 2×2×2 k-mesh): 24 s on 4 vCPUs (AMD EPYC).", "Our DFT code, r²SCAN single point (48 atoms, 32 k-points): 14 s on 16 vCPUs (AMD EPYC).", "Our DFT code, r²SCAN single point with band energies, 3 runs (48 atoms): from 7 s (2×2×2 k-mesh, bands at 3 k-points) to 24 s (2×2×2 k-mesh, bands at 20 k-points) on 16 vCPUs (AMD EPYC), summing to 40 s.", "Our DFT code, HSE06 single point (48 atoms, 9 k-points): 2.9 min on 32 vCPUs (Intel Xeon).", "Our DFT code, r²SCAN DFPT Γ-point phonons, permittivity and Born charges with their ground state (48 atoms, 2×2×2 k-mesh, further k-points of its own for the field's response): 82 s on 16 vCPUs (AMD EPYC).", "pydefect, finite-size charge corrections, 21 runs: 2 to 4 s each on 4 vCPUs, summing to 48 s.", "Its runs, timed or not, include those on the perfect crystal, and the semilocal search for the defect's structures."]}}